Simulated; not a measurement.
{"formula": "RbKAg2Br4", "space_group": "I222", "property": "Bader charges", "method": {"name": "r²SCAN+rVV10, with Bader's analysis of the density", "program": "our DFT code", "known_error": "In our tests on over 100 crystals, our DFT code's and VASP's mean charges of an element differed by 0.01 e in the median, and by about 0.3 e at most, in perchlorates, where our DFT code's match a calculation with all the electrons."}, "notes": ["A Bader charge is not an oxidation state: in a salt it's usually smaller, and in an alloy it also counts how the atoms share the space.", "Our own script averages the atoms' charges, and gives any maximum of the density on a bond between two like atoms of a non-metal or metalloid to those atoms.", "The remaining notes are on the crystal's structure and ground state.", "r²SCAN+rVV10 puts Cu's and Ag's filled d levels too high, so such a compound's gap is typically 1 to 2 eV too narrow, and can close."], "structure": {"cell": {"a": 7.835, "b": 7.932, "c": 8.106}, "sites": [["Rb", "2a", 0, 0, 0], ["K", "2c", 0, 0, 0.5], ["Ag", "4j", 0, 0.5, 0.1836], ["Br", "8k", 0.2306, 0.282, 0.779]], "relaxed_in": "r²SCAN+rVV10", "starting_structure": "a calculated one from the Alexandria database"}, "values": {"mean_charges_e": {"Rb": 0.84, "K": 0.85, "Ag": 0.42, "Br": -0.63}, "mean_basin_volumes_Å3": {"Rb": 27.0, "K": 22.0, "Ag": 24.4, "Br": 37.5}}, "ground_state": {"method": "r²SCAN+rVV10", "program": "our DFT code", "energy_above_hull_meV_per_atom": 48, "magnetic_order": "none"}, "run_times": {"this_property": ["Our DFT code, r²SCAN+rVV10 single point with Bader charges (8 atoms, 192 k-points): 33 s on 4 vCPUs (Intel Xeon)."]}}